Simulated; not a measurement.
{"series": "SiHOCH(CH3)2*, on the clean faces of conductors", "what_changes": "the face", "about": "These values are gathered from the members' own records, and the series may have further members that aren't given here. A pair of members is compared in the methods that have both. The methods disagree on it if two put it in opposite orders, each by more than any stated margin, and it's otherwise too close to tell if one is within that margin. Signs are counted likewise. A percentage is null where the mean size is within the margin. Agreement between methods doesn't show that they're right.", "quantities": [{"quantity": "the energy of 3 CH4(g) + H2O(g) + SiH4(g) → SiHOCH(CH3)2* + 5 H2(g), in eV", "methods_and_checks": ["Plane-wave PAW DFT. rev-vdW-DF2 made the structures and vibrations, from starts that learned potentials proposed, and r²SCAN+rVV10, optB88-vdW and RPBE are single points on those structures. optB88-vdW is close kin to rev-vdW-DF2, so their agreement shows little, and RPBE has no dispersion, so it binds large fragments too weakly. A star marks what is adsorbed. Each fragment is alone in its cell on a clean face, where a film that grows is crowded and rough. Energies are electronic, with no zero-point energy unless they say so. Against 9 binding energies of H, O and small molecules on Ru, Rh and Ir, derived from measurements, the mean absolute error was 0.33 eV (29% of the mean size) in rev-vdW-DF2, 0.49 (43%) in r²SCAN+rVV10, 0.33 (29%) in optB88-vdW and 0.29 (25%) in RPBE. In rev-vdW-DF2, all of them were too strong. RPBE's error is mostly that of NH₃ and two alkanes, which it binds too weakly or not at all. In rev-vdW-DF2, 7 differences between them of over 0.2 eV (0.61 on average) were 25% off, and 100% had the right sign. So rev-vdW-DF2 missed our pass mark (0.2 eV and 25%, with differences under 50% off and 85% right in sign). Trends between faces are barely tested. No measured case had a halogen, a precursor or a large ligand, or was on Mo or a compound."], "members": [{"member": "C49-TiSi₂(021)", "note": "It moves an atom of the slab by 1.03 Å, so it doesn't simply lie on the face as that was cut.", "rev-vdW-DF2": 0.63, "r²SCAN+rVV10": 0.86, "optB88-vdW": 0.55, "RPBE": 2.37}, {"member": "C54-TiSi₂(111)", "rev-vdW-DF2": 0.67, "r²SCAN+rVV10": 0.91, "optB88-vdW": 0.64, "RPBE": 2.01}, {"member": "C54-TiSi₂(131)", "rev-vdW-DF2": -0.44, "r²SCAN+rVV10": -0.33, "optB88-vdW": -0.46, "RPBE": 1.15}, {"member": "Ti₅Si₃(0001)", "note": "It has no spin in r²SCAN+rVV10, which would make the slab a stronger magnet. Its energy includes rev-vdW-DF2's change with spin less the clean slab's, of -0.01 eV. It had the program's warning on its electronic state: unconfirmed state.", "rev-vdW-DF2": -0.63, "r²SCAN+rVV10": -0.41, "optB88-vdW": -0.64, "RPBE": 1.1}], "agreement": {"margin": 0.05, "all methods but RPBE": {"on_each_member's_sign": {"agree": 4, "disagree": 0}, "on_each_pair's_order": {"agree": 5, "disagree": 0, "too_close_to_tell": 1}}, "all methods": {"on_each_member's_sign": {"agree": 2, "disagree": 2}, "on_each_pair's_order": {"agree": 4, "disagree": 1, "too_close_to_tell": 1}}, "r²SCAN+rVV10 against rev-vdW-DF2": {"on_each_member's_sign": {"agree": 4, "disagree": 0}, "on_each_pair's_order": {"agree": 5, "disagree": 0, "too_close_to_tell": 1}, "mean_difference": 0.2, "mean_absolute_difference_as_percent_of_the_mean_size": 33.8, "mean_absolute_difference_in_changes_between_members_as_percent_of_their_mean_size": 8.0}, "optB88-vdW against rev-vdW-DF2": {"on_each_member's_sign": {"agree": 4, "disagree": 0}, "on_each_pair's_order": {"agree": 5, "disagree": 0, "too_close_to_tell": 1}, "mean_difference": -0.035, "mean_absolute_difference_as_percent_of_the_mean_size": 5.9, "mean_absolute_difference_in_changes_between_members_as_percent_of_their_mean_size": 4.4}, "RPBE against rev-vdW-DF2": {"on_each_member's_sign": {"agree": 2, "disagree": 2}, "on_each_pair's_order": {"agree": 4, "disagree": 0, "too_close_to_tell": 2}, "mean_difference": 1.6, "mean_absolute_difference_as_percent_of_the_mean_size": 270.0, "mean_absolute_difference_in_changes_between_members_as_percent_of_their_mean_size": 27.0}}}]}